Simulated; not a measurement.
{"material": "HfO2 with Cd on 3.12% of the cation sites and compensating vacancies on 1.56% of the O sites, stress-free", "series": ["HfO2 with 1 X on cation sites and 1 anion vacancy, in a cell of 32 formula units, stress-free: the element X changes", "Fluorite oxides with 1 Cd on cation sites and 1 anion vacancy, in a cell of 32 formula units, stress-free: the host changes", "HfO2 with n Cd on cation sites and n anion vacancies, in a cell of 32 formula units, stress-free: the number n changes"], "method": "Plane-wave PAW DFT in our DFT code, with static nuclei, in a neutral periodic cell of 32 formula units, Hf31CdO63. Structures were searched with the learned potential PET-MAD, which also proposed the steps, and relaxed on r²SCAN+rVV10's forces at the k-point (¼, ¼, ¼). Values in r²SCAN, PBEsol and LDA are each relaxed again in that functional, on its own lattice, and HSE06's are single points on the r²SCAN+rVV10 structures. Energies, gaps and charges are taken on four k-points that include Γ, after a search for lower electronic states, which also tries spin in the main method, and in the others if the gap is narrow. A gap is between the last filled and the first empty level there, a defect's included. The smooth cutoff is centred at 570 eV, or 510 eV in HSE06. The cell's edges are free and its angles held, but for the monoclinic phase's own. The polar phase's long axis is a, its polar and spacer layers alternate along b, and its polar axis is c. Space groups are those of the pure oxides. Each phase was tested for a plateau by relaxing its atoms further, towards 0.001 eV/Å, and then its cell if they moved, and any fall of over 0.5 meV per formula unit was kept. The cations are in one fixed quasi-random arrangement. Coordinations are Hoppe's effective ones, with their weighted bond lengths. PET-MAD tried each compensating vacancy or guest anion on each site in turn, separately in each stress-free phase. The search for the tetragonal phase leans against forms in which Hf and Zr lose their eighth bond, and of two searches for a sevenfold phase, one that keeps it whole is preferred to one that half collapses. Two cells' levels are lined up by the mean electrostatic potential at their O atoms. There is no vibrational, surface or interface energy.", "known_errors": ["The checks against measurements give mean differences, for r²SCAN+rVV10 unless another method is named. Our marks were set beforehand. A value's is in brackets, and changes between compositions or stresses have to be within 50% of their size, with 80% going the right way.", "The polar phase's lattice constants, against measured ones of HfO2 with Ce, Y or Zr and of ZrO2: 0.6% off on 16 values (mark 1%). This met our marks.", "The HSE06 gap, against a film of Hf0.5Zr0.5O2: 6% too high on 1 value (mark 10%). This met our marks.", "The tetragonal phase's energy over the monoclinic's at 0 K, against the heats of that change in hot HfO2 and ZrO2: 28% too high on 2 values (mark 30%); the change is 98% off. This missed our marks.", "Whether the dopants with which one lab found a high remanent polarisation (Y, La, Sr, Ba, Nd, Sm and Er) favour polar over monoclinic HfO2, at 6.25%, more than those with a low one (Al, Ga, In, Mg, Co and Ni): 42 of 42 pairs go the right way. This met our marks. The order within either group wasn't tested.", "Which way HfO2's phases move with more Y, Sr, Ba, Mg or Ce, against experiment: 5 of 6 go the right way. This met our marks. The wrong one is Mg's.", "Other dopants weren't checked, nor the effects of vacancies or strain.", "VASP's r²SCAN+rVV10 differs by 6% on 23 energies (of 36 meV per formula unit on average).", "In undoped crystals, on 33 energies (of 47 meV per formula unit on average), the differences from the RPA are 6% for r²SCAN+rVV10, 33% for r²SCAN, 13% for PBEsol, 35% for LDA and 50% for HSE06.", "A doped cell's stress-free phases are searched twice, the second time harder. So a lower form may remain.", "Another quasi-random arrangement of the dopants changed 84 energies between phases by 24% on average, and 28 meV per formula unit at most."], "doubts": ["Some of these results are doubtful; see the notes after them."], "energy_over_the_polar_phase_meV_per_formula_unit": {"monoclinic (P2₁/c)": {"r²SCAN+rVV10": -42.4, "r²SCAN": -59.6, "PBEsol": -58.4, "LDA": -47.3, "HSE06": -68.7, "methods_agree_on_the_sign": "yes"}, "antipolar orthorhombic (Pbca)": {"r²SCAN+rVV10": -17.8, "r²SCAN": -14.6, "PBEsol": -14.8, "LDA": -16.3, "HSE06": -12.2, "methods_agree_on_the_sign": "yes"}, "tetragonal (P4₂/nmc)": {"r²SCAN+rVV10": 61.4, "r²SCAN": 60.6, "PBEsol": 56.5, "LDA": 50.8, "HSE06": 57.2, "methods_agree_on_the_sign": "yes"}, "non-polar orthorhombic (Pbcn)": {"r²SCAN+rVV10": 85.4, "r²SCAN": 41.2, "PBEsol": 79.5, "LDA": 137.3, "HSE06": 17.1, "methods_agree_on_the_sign": "yes"}}, "lowest_of_these": {"r²SCAN+rVV10": "monoclinic", "r²SCAN": "monoclinic", "PBEsol": "monoclinic", "LDA": "monoclinic", "HSE06": "monoclinic"}, "changes": {"from": "HfO2, stress-free", "the monoclinic (P2₁/c) phase's energy over the polar phase's, in meV per formula unit": {"r²SCAN+rVV10": 1.8, "r²SCAN": 2.1, "PBEsol": 2.4, "LDA": 2.3, "HSE06": 0.6, "methods_agree_on_the_sign": "too close to tell"}, "the antipolar orthorhombic (Pbca) phase's energy over the polar phase's, in meV per formula unit": {"r²SCAN+rVV10": 2.0, "r²SCAN": 1.4, "PBEsol": 1.9, "LDA": 2.3, "HSE06": 1.2, "methods_agree_on_the_sign": "too close to tell"}, "the tetragonal (P4₂/nmc) phase's energy over the polar phase's, in meV per formula unit": {"r²SCAN+rVV10": -19.9, "r²SCAN": -22.1, "PBEsol": -18.8, "LDA": -17.5, "HSE06": -20.0, "methods_agree_on_the_sign": "yes"}, "the non-polar orthorhombic (Pbcn) phase's energy over the polar phase's, in meV per formula unit": {"r²SCAN+rVV10": 19.5, "r²SCAN": 20.8, "PBEsol": 16.9, "LDA": 14.3, "HSE06": 21.2, "methods_agree_on_the_sign": "yes"}, "the polar phase's gap, in eV": {"r²SCAN+rVV10": -1.38, "r²SCAN": -1.29, "PBEsol": -1.19, "LDA": -1.22, "HSE06": -1.44, "methods_agree_on_the_sign": "yes"}, "the polar phase's last filled and first empty levels, in eV": {"HSE06": [0.13, -1.31]}}, "phases": {"polar orthorhombic (Pca2₁)": {"search": "PET-MAD relaxed 91 starts, of which 91 kept this phase, and r²SCAN+rVV10 refined 9.", "r²SCAN+rVV10": {"a_b_c_A": [5.233, 5.018, 5.062], "volume_per_cation_site_A3": 33.23, "by_element": {"Cd": {"coordination": 5.7, "bond_A": 2.272, "bader_charge_e": 1.33}, "Hf": {"coordination": 6.7, "bond_A": 2.128, "bader_charge_e": 2.73}, "O": {"coordination": 3.4, "bond_A": 2.129, "bader_charge_e": -1.36}}, "mean_anion_shifts_from_fluorite_A": {"tetragonal_along_a": 0.343, "polar_along_c": 0.28, "antipolar_along_c": 0.28}, "rms_shift_from_the_pure_phase_A": 0.08}, "r²SCAN": {"a_b_c_A": [5.248, 5.031, 5.078]}, "PBEsol": {"a_b_c_A": [5.23, 5.018, 5.061]}, "LDA": {"a_b_c_A": [5.183, 4.977, 5.016]}, "gap_eV": {"r²SCAN+rVV10": 3.6, "r²SCAN": 3.69, "PBEsol": 3.19, "LDA": 3.15, "HSE06": 4.7}, "lowest_sites_found": [{"what": "anion vacancy", "bonded_sites": ["Cd", "Hf", "Hf"], "nearest_dopant_A": 2.0}]}, "monoclinic (P2₁/c)": {"search": "PET-MAD relaxed 91 starts, of which 91 kept this phase, and r²SCAN+rVV10 refined 6.", "r²SCAN+rVV10": {"a_b_c_A": [5.274, 5.1, 5.184], "angles_deg": [90.0, 90.0, 99.4], "volume_per_cation_site_A3": 34.39, "by_element": {"Cd": {"coordination": 5.6, "bond_A": 2.248, "bader_charge_e": 1.33}, "Hf": {"coordination": 6.7, "bond_A": 2.123, "bader_charge_e": 2.72}, "O": {"coordination": 3.4, "bond_A": 2.126, "bader_charge_e": -1.36}}}, "r²SCAN": {"a_b_c_A": [5.304, 5.123, 5.184], "angles_deg": [90.0, 90.0, 99.5]}, "PBEsol": {"a_b_c_A": [5.282, 5.106, 5.178], "angles_deg": [90.0, 90.0, 99.7]}, "LDA": {"a_b_c_A": [5.227, 5.057, 5.143], "angles_deg": [90.0, 90.0, 99.6]}, "gap_eV": {"r²SCAN+rVV10": 4.03, "r²SCAN": 4.12, "PBEsol": 3.59, "LDA": 3.55, "HSE06": 5.14}, "last_filled_and_first_empty_levels'_shifts_from_the_polar_phase_eV": {"HSE06": [-0.08, 0.36]}, "lowest_sites_found": [{"what": "anion vacancy", "bonded_sites": ["Cd", "Hf", "Hf"], "nearest_dopant_A": 2.1}]}, "antipolar orthorhombic (Pbca)": {"search": "PET-MAD relaxed 91 starts, of which 91 kept this phase, and r²SCAN+rVV10 refined 7.", "r²SCAN+rVV10": {"a_b_c_A": [5.224, 4.992, 5.067], "volume_per_cation_site_A3": 33.03, "by_element": {"Cd": {"coordination": 5.8, "bond_A": 2.278, "bader_charge_e": 1.32}, "Hf": {"coordination": 6.8, "bond_A": 2.13, "bader_charge_e": 2.73}, "O": {"coordination": 3.4, "bond_A": 2.131, "bader_charge_e": -1.36}}}, "r²SCAN": {"a_b_c_A": [5.234, 5.008, 5.082]}, "PBEsol": {"a_b_c_A": [5.222, 4.992, 5.065]}, "LDA": {"a_b_c_A": [5.18, 4.949, 5.02]}, "gap_eV": {"r²SCAN+rVV10": 3.75, "r²SCAN": 3.86, "PBEsol": 3.32, "LDA": 3.27, "HSE06": 4.86}, "last_filled_and_first_empty_levels'_shifts_from_the_polar_phase_eV": {"HSE06": [-0.09, 0.06]}, "lowest_sites_found": [{"what": "anion vacancy", "bonded_sites": ["Cd", "Hf", "Hf"], "nearest_dopant_A": 2.0}]}, "tetragonal (P4₂/nmc)": {"search": "PET-MAD relaxed 91 starts, of which 90 kept this phase, and r²SCAN+rVV10 refined 11.", "r²SCAN+rVV10": {"a_b_c_A": [5.172, 5.06, 5.06], "volume_per_cation_site_A3": 33.1, "by_element": {"Cd": {"coordination": 6.1, "bond_A": 2.297, "bader_charge_e": 1.35}, "Hf": {"coordination": 6.5, "bond_A": 2.132, "bader_charge_e": 2.74}, "O": {"coordination": 3.3, "bond_A": 2.135, "bader_charge_e": -1.37}}, "rms_shift_from_the_pure_phase_A": 0.17, "share_of_Hf_and_Zr_with_eight_bonds_of_those_that_vacancies_allow": 0.92}, "r²SCAN": {"a_b_c_A": [5.209, 5.083, 5.074]}, "PBEsol": {"a_b_c_A": [5.168, 5.059, 5.066]}, "LDA": {"a_b_c_A": [5.099, 5.012, 5.012]}, "gap_eV": {"r²SCAN+rVV10": 4.16, "r²SCAN": 4.13, "PBEsol": 3.66, "LDA": 3.68, "HSE06": 5.27}, "last_filled_and_first_empty_levels'_shifts_from_the_polar_phase_eV": {"HSE06": [-0.05, 0.52]}, "lowest_sites_found": [{"what": "anion vacancy", "bonded_sites": ["Cd", "Hf", "Hf", "Hf"], "nearest_dopant_A": 2.1}]}, "non-polar orthorhombic (Pbcn)": {"search": "PET-MAD relaxed 91 starts, of which 91 kept this phase, and r²SCAN+rVV10 refined 6.", "r²SCAN+rVV10": {"a_b_c_A": [5.704, 4.911, 5.212], "volume_per_cation_site_A3": 36.51, "by_element": {"Cd": {"coordination": 4.9, "bond_A": 2.218, "bader_charge_e": 1.33}, "Hf": {"coordination": 5.8, "bond_A": 2.077, "bader_charge_e": 2.73}, "O": {"coordination": 2.9, "bond_A": 2.08, "bader_charge_e": -1.37}}}, "r²SCAN": {"a_b_c_A": [5.738, 4.911, 5.233]}, "PBEsol": {"a_b_c_A": [5.709, 4.914, 5.209]}, "LDA": {"a_b_c_A": [5.6, 4.909, 5.142]}, "gap_eV": {"r²SCAN+rVV10": 3.53, "r²SCAN": 3.63, "PBEsol": 3.22, "LDA": 3.21, "HSE06": 4.63}, "last_filled_and_first_empty_levels'_shifts_from_the_polar_phase_eV": {"HSE06": [-0.1, -0.16]}, "lowest_sites_found": [{"what": "anion vacancy", "bonded_sites": ["Cd", "Hf", "Hf"], "nearest_dopant_A": 2.0}]}}, "r²SCAN+rVV10_structure_of_the_polar_phase": {"cell_A": [[10.465, 0.0, 0.0], [0.0, 10.036, 0.0], [0.0, 0.0, 10.124]], "fractional_positions": {"Cd": "0.0139 0.0053 0.0045", "Hf": "0.0178 0.0092 0.4972; 0.9859 0.2398 0.2468; 0.9857 0.2404 0.7505; 0.0165 0.5127 0.0024; 0.0182 0.5047 0.4967; 0.9841 0.7412 0.2537; 0.9905 0.7341 0.7330; 0.2327 0.0113 0.2502; 0.2310 0.0111 0.7511; 0.2647 0.2401 0.9985; 0.2670 0.2405 0.4996; 0.2342 0.5101 0.2489; 0.2345 0.5068 0.7518; 0.2665 0.7443 0.9995; 0.2691 0.7436 0.5004; 0.5175 0.0113 0.9990; 0.5182 0.0104 0.4995; 0.4831 0.2417 0.2498; 0.4841 0.2402 0.7488; 0.5114 0.5057 0.0015; 0.5170 0.5087 0.5019; 0.4819 0.7426 0.2517; 0.4833 0.7429 0.7502; 0.7359 0.0130 0.2465; 0.7369 0.0110 0.7473; 0.7677 0.2420 0.9993; 0.7686 0.2413 0.4995; 0.7339 0.5056 0.2532; 0.7344 0.5089 0.7540; 0.7489 0.7373 0.0113; 0.7650 0.7422 0.5016", "O": "0.1378 0.1535 0.1309; 0.1184 0.1475 0.3763; 0.1326 0.1438 0.6223; 0.1283 0.1598 0.8682; 0.0650 0.4155 0.1816; 0.1856 0.4104 0.4296; 0.0678 0.4110 0.6792; 0.1859 0.4173 0.9358; 0.1316 0.6504 0.1241; 0.1184 0.6450 0.3753; 0.1351 0.6436 0.6222; 0.1117 0.6475 0.8724; 0.0682 0.9107 0.2048; 0.1888 0.9143 0.4380; 0.0644 0.9109 0.6814; 0.1786 0.9031 0.9225; 0.3848 0.1054 0.1234; 0.3689 0.1058 0.3747; 0.3838 0.1054 0.6243; 0.3700 0.1022 0.8746; 0.3187 0.3425 0.1813; 0.4357 0.3394 0.4328; 0.3174 0.3400 0.6810; 0.4341 0.3387 0.9286; 0.3820 0.6061 0.1260; 0.3676 0.6057 0.3756; 0.3844 0.6053 0.6260; 0.3644 0.6072 0.8756; 0.3185 0.8425 0.1791; 0.4358 0.8408 0.4303; 0.3173 0.8400 0.6815; 0.4369 0.8406 0.9314; 0.6315 0.1468 0.1235; 0.6192 0.1451 0.3732; 0.6336 0.1465 0.6235; 0.6175 0.1453 0.8741; 0.5665 0.4099 0.1814; 0.6842 0.4104 0.4320; 0.5687 0.4122 0.6843; 0.6858 0.4164 0.9341; 0.6278 0.6419 0.1306; 0.6165 0.6459 0.3781; 0.6355 0.6452 0.6293; 0.6113 0.6439 0.8793; 0.5724 0.9065 0.1754; 0.6861 0.9106 0.4286; 0.5687 0.9106 0.6796; 0.6966 0.9111 0.9295; 0.8765 0.1118 0.1266; 0.8695 0.1038 0.3743; 0.8843 0.1058 0.6225; 0.8637 0.1130 0.8695; 0.8177 0.3421 0.1801; 0.9343 0.3390 0.4285; 0.8163 0.3420 0.6790; 0.9307 0.3513 0.9246; 0.8783 0.6057 0.1246; 0.8660 0.6053 0.3762; 0.8844 0.6006 0.6245; 0.8678 0.6417 0.8777; 0.8231 0.8441 0.1711; 0.9352 0.8352 0.4374; 0.8211 0.8403 0.6837"}}, "notes_on_the_results": {"doubts": ["Of the Hf and Zr that could have eight bonds in the tetragonal cell, fewer keep them in r²SCAN (41%) and PBEsol (66%) than in r²SCAN+rVV10 (92%). So that cell has distorted there, and part of the difference between the functionals is one of structure."]}, "run_times": ["one phase's search with PET-MAD, and its r²SCAN+rVV10 relaxations in our DFT code, 3 runs (95 atoms): 601 to 822 s each on 4 vCPUs (AMD EPYC).", "one phase's search with PET-MAD, and its r²SCAN+rVV10 relaxations in our DFT code, 7 runs (95 atoms): 434 to 1,052 s each on 8 vCPUs (AMD EPYC).", "tighter r²SCAN+rVV10 relaxations of the phases in our DFT code, 5 runs (95 atoms): 64 to 177 s each on 8 vCPUs (AMD EPYC, Intel Xeon).", "r²SCAN+rVV10 single points in our DFT code, with a search for lower electronic states and Bader charges (95 atoms): 1,134 s on 16 vCPUs (AMD EPYC).", "the phases, bands and saddle relaxed again in r²SCAN, in our DFT code, with steps from PET-MAD (95 atoms): 2,102 s on 8 vCPUs (AMD EPYC).", "tighter r²SCAN relaxations of the phases in our DFT code (95 atoms): 607 s on 8 vCPUs (AMD EPYC).", "r²SCAN single points in our DFT code, with a search for lower electronic states (95 atoms): 1,302 s on 16 vCPUs (Intel Xeon).", "the phases, bands and saddle relaxed again in PBEsol, in our DFT code, with steps from PET-MAD (95 atoms): 1,833 s on 8 vCPUs (AMD EPYC).", "tighter PBEsol relaxations of the phases in our DFT code (95 atoms): 300 s on 8 vCPUs (AMD EPYC).", "PBEsol single points in our DFT code, with a search for lower electronic states (95 atoms): 446 s on 16 vCPUs (Intel Xeon).", "the phases, bands and saddle relaxed again in LDA, in our DFT code, with steps from PET-MAD (95 atoms): 2,576 s on 8 vCPUs (AMD EPYC).", "tighter LDA relaxations of the phases in our DFT code (95 atoms): 300 s on 8 vCPUs (Intel Xeon).", "LDA single points in our DFT code, with a search for lower electronic states (95 atoms): 139 s on 16 vCPUs (AMD EPYC).", "HSE06 single points in our DFT code, with a search for lower electronic states (95 atoms): 77 s on one H200.", "r²SCAN+rVV10 single points in our DFT code, with a search for lower electronic states (95 atoms): 86 s on 16 vCPUs (AMD EPYC).", "HSE06 single points in our DFT code, with a search for lower electronic states (95 atoms): 80 s on one H100."]}